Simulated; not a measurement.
{"formula": "Rb2PaUSe6", "space_group": "Fm-3m", "property": "altermagnetism and spin splitting", "method": {"name": "r²SCAN+rVV10", "program": "dft", "known_error": "Its classing of a given order agreed with a second analysis for all 137 antiferromagnets in our tests, so it is as sure as the calculated order and structure."}, "notes": ["In the calculated order, spins are opposed in half of the U–U pairs at 7.71 Å and in all at 10.90 Å. The real crystal's pattern can be another.", "The values leave out spin–orbit coupling.", "The remaining notes are on the crystal's structure and ground state.", "Few compounds of Pa have been made, so a missing competing phase is likelier than usual.", "A partly filled 5f shell has several states in r²SCAN, and a calculation can end in one that is up to 0.1 eV per atom above the lowest, with another gap and another ranking of the magnetic orders.", "The moments on uranium are the spins alone, without the orbital moment, which opposes the spin and is usually as large or larger. The real moments on uranium, and their order, may be quite different, or they may vanish.", "r²SCAN puts the filled 5f levels of uranium too high and the empty ones too low, so the real gap may be much wider than r²SCAN's.", "With spin–orbit coupling a gap in r²SCAN+rVV10 is usually too narrow, so it needn't be nearer the real one than the gap without.", "r²SCAN+rVV10 can choose the wrong magnetic order, or give one to a crystal that really has none."], "caution": "The crystal's structure or ground state is in some doubt; see the notes after the results.", "values": {"is_altermagnet": false, "largest_spin_moment_within_a_sphere_μB": 1.28}, "structure": {"cell": {"a": 10.897}, "sites": [["Rb", "8c", 0.25, 0.25, 0.25], ["Pa", "4a", 0, 0, 0], ["U", "4b", 0.5, 0.5, 0.5], ["Se", "24e", 0.2508, 0, 0]], "relaxed_in": "r²SCAN+rVV10", "starting_structure": "a calculated one from the Alexandria database"}, "ground_state": {"method": "r²SCAN+rVV10", "program": "dft", "energy_above_hull_meV_per_atom": 18, "magnetic_order": "antiferromagnetic"}, "notes_on_the_results": {"notes": ["It isn't an altermagnet, since a translation takes one spin's atoms to the other's, which makes the two spins' bands the same at every k-point. None of the orders that were searched is one.", "The remaining notes are on the crystal's structure and ground state.", "The ground state's band edges weren't searched for again with spin–orbit coupling, so its gap with that may be too wide."]}}